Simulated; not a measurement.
{"formula": "Pd4P", "space_group": "Pm", "property": "relaxed structure and formation energy", "method": {"name": "r²SCAN", "program": "dft", "known_error": "On compounds other than oxides and halides in our tests, it missed measured formation enthalpies by 0.06 eV per atom and volumes by 1.6% on average. Its competing phases and elements may have used any of our builds. Put on one zero, their energies agreed within 0.13 meV per atom in nine of ten, but about one magnetic run in fifty ended in another state."}, "notes": ["A learned potential took the relaxation's first steps, and DFT finished it. No distortion of lower symmetry was looked for, except any that an order of spins or orbitals brings, so the crystal may be unstable against one.", "The hull is built from a list of measured and predicted phases of these elements, in the same method. Most of those were relaxed by a learned potential and then loosely by DFT, which in a few left the potential's cell as it was.", "In our tests the cohesive energies of 22 transition metals missed by 0.4 eV per atom on average, and a compound carries its elements' errors in proportion.", "The states at the Fermi level are averaged over about 0.1 eV.", "A label such as Pd1 counts that element's sites, in the structure's order.", "The formation energy is relative to fcc Pd (ferromagnetic in r²SCAN, unlike the real metal; the moments lower that metal by about 10 meV per Pd atom) and black P (measured enthalpies usually start from red P or else from white P, which lies higher).", "Our list of phases has no other structure of this formula, so none was compared.", "The relaxed crystal is itself among the listed phases, one from the Materials Project."], "values": {"formation_energy_eV_per_atom": -0.408, "energy_above_hull_meV_per_atom": 18, "cohesive_energy_eV_per_atom": 4.37, "band_gap_eV": 0.0, "states_at_fermi_level_per_eV_per_atom": 0.35, "unenhanced_sommerfeld_coefficient_mJ_per_K2_per_mol_of_atoms": 0.81, "density_g_per_cm3": 10.23, "volume_Å3_per_atom": 14.83, "magnetic_order": "none", "dimensions_of_bonding": 3, "is_polar": true, "nearest_neighbours_Å": {"Pd–P": 2.27}, "neighbours": {"Pd1 and Pd2": "2 P at 2.27 to 2.31 Å (130 to 132° apart) and 8 Pd at 2.82 to 2.98 Å [more P from 3.11 Å]", "Pd3 and Pd4": "1 P at 2.28 to 2.30 Å and 9 Pd at 2.76 to 2.98 Å", "Pd5": "2 P at 2.32 and 2.65 Å and 10 Pd at 2.81 to 3.03 Å", "Pd6": "2 P at 2.35 and 2.65 Å and 10 Pd at 2.78 to 3.03 Å", "Pd7": "2 P at 2.30 and 2.37 Å (98° apart) and 10 Pd at 2.76 to 2.99 Å", "Pd8": "3 P (1 at 2.31, 1 at 2.39 and 1 at 2.62 Å) and 10 Pd at 2.83 to 2.99 Å", "P1, P2 and P3": "8 Pd at 2.27 to 2.65 Å"}, "lowest_mixture_of_other_formulas": [{"formula": "Pd3P", "space_group": "Pnma", "share_of_atoms": 0.533, "formation_energy_eV_per_atom": -0.509, "structure_is_from": "the Materials Project"}, {"formula": "Pd6P", "space_group": "P2_1/c", "share_of_atoms": 0.467, "formation_energy_eV_per_atom": -0.331, "structure_is_from": "the Materials Project"}], "energy_above_that_mixture_meV_per_atom": 18}, "measured": ["Measured on Pd80P20 (amorphous): density 10.22 g/cm³."], "structure": {"cell": {"a": 5.148, "b": 7.562, "c": 5.713, "beta": 90.02}, "sites": [["Pd", "1a", 0, 0, 0], ["Pd", "1a", 0.2479, 0, 0.503], ["Pd", "1b", 0.5093, 0.5, 0.4472], ["Pd", "1b", 0.7236, 0.5, 0.9626], ["Pd", "2c", 0.0473, 0.3144, 0.3029], ["Pd", "2c", 0.2058, 0.3162, 0.8133], ["Pd", "2c", 0.5457, 0.1921, 0.1664], ["Pd", "2c", 0.7026, 0.1901, 0.6624], ["P", "1a", 0.4184, 0, 0.8762], ["P", "1a", 0.8329, 0, 0.3689], ["P", "1b", 0.9206, 0.5, 0.6054]], "relaxed_in": "r²SCAN", "before_relaxation": {"source": "a calculated one from the Materials Project", "space_group": "Pm", "cell": {"a": 5.158, "b": 7.571, "c": 5.716, "beta": 90.04}, "sites": [["Pd", "1a", 0, 0, 0], ["Pd", "1a", 0.2472, 0, 0.5032], ["Pd", "1b", 0.5078, 0.5, 0.4485], ["Pd", "1b", 0.7245, 0.5, 0.9636], ["Pd", "2c", 0.0467, 0.3142, 0.3035], ["Pd", "2c", 0.2048, 0.3164, 0.8135], ["Pd", "2c", 0.5449, 0.192, 0.1669], ["Pd", "2c", 0.7012, 0.1899, 0.663], ["P", "1a", 0.4179, 0, 0.8766], ["P", "1a", 0.8328, 0, 0.3691], ["P", "1b", 0.9191, 0.5, 0.6054]]}}, "notes_on_the_results": {"notes": ["Through its 1 to 3 P, each Pd shares edges with 0 to 2 Pd, and corners with 7 to 17 Pd (Pd–P–Pd 69 to 142°).", "No lower state came from starting with parallel spins."]}, "run_times": {"relaxation_and_ground_state": ["The learned potential PET-MAD, first guess at the structure, which DFT may not use (15 atoms): 16 s on 4 vCPUs (AMD EPYC).", "r²SCAN single point, 3 runs (15 atoms): from 34 s (144 k-points, spin-polarised, light settings) to 48 s (144 k-points, light settings) on 4 vCPUs, summing to 2.1 min.", "r²SCAN single point, 2 runs (15 atoms): 38 s (144 k-points, spin-polarised, light settings) and 55 s (420 k-points) on 16 vCPUs.", "r²SCAN relaxation (15 atoms, 180 k-points, 6 steps): 58 s on 4 vCPUs (AMD EPYC).", "r²SCAN single point with band energies (15 atoms, 200 k-points, bands at 280 k-points): 4 s on one H100 GPU.", "Together these used 38 vCPU-minutes and 4 s of an H100."]}}